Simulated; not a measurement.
{"formula": "YMn2GaC", "space_group": "Cmcm", "property": "electric field gradients and quadrupole couplings", "method": {"name": "r²SCAN", "program": "dft", "known_error": "In our tests on 74 crystals, none a known magnet or with a U, 83 quadrupole couplings lay typically 10% from the measured ones, but small ones can be far off, and in four salts with nearly degenerate d orbitals Fe's Mössbauer splittings were mostly 1.6 to 3 times too large."}, "notes": ["The gradients are for atoms at rest. Vzz is the tensor's principal value of largest size. A coupling is the size of eQVzz/h, for the isotope's tabulated quadrupole moment Q (Stone, IAEA, INDC(NDS)-0833, 2021).", "The gradients are those of the magnetic state, whose order, uneven filling of the orbitals or slight distortion can give a site a gradient or an asymmetry that the structure's symmetry forbids. Where it makes a site's atoms differ, the largest is given. An NQR line leaves out the hyperfine field of that order, which would split it.", "The remaining notes are on the crystal's structure and ground state.", "r²SCAN can give a metal moments that are too large, or that the real one lacks, and can choose the wrong order."], "caution": "Some of these results are doubtful; see the notes after them.", "values": {"sites": {"Y": {"Vzz_1e21_V_per_m2": -2.12, "asymmetry": 0.19}, "Mn": {"Vzz_1e21_V_per_m2": 4.04, "asymmetry": 0.95, "isotope": "55Mn", "quadrupole_coupling_size_MHz": 32.2, "highest_NQR_line_MHz": 8.59}, "Ga": {"Vzz_1e21_V_per_m2": -4.68, "asymmetry": 0.7, "Vzz_axis": "along a", "isotope": "69Ga", "quadrupole_coupling_size_MHz": 19.3, "highest_NQR_line_MHz": 10.4}, "C": {"Vzz_1e21_V_per_m2": -2.86, "asymmetry": 0.49}}}, "structure": {"cell": {"a": 3.805, "b": 10.936, "c": 7.323}, "sites": [["Y", "4c", 0, 0.4561, 0.25], ["Mn", "8f", 0, 0.1654, 0.06], ["Ga", "4c", 0, 0.7374, 0.25], ["C", "4a", 0, 0, 0]], "relaxed_in": "r²SCAN", "starting_structure": "a guess, made by putting other elements into a structure that a learned potential had relaxed, and scaling its cell"}, "ground_state": {"method": "r²SCAN", "program": "dft", "energy_above_hull_meV_per_atom": 58, "magnetic_order": "antiferromagnetic"}, "notes_on_the_results": {"notes": ["By Löwdin's projections, Ga's p orbital along the axis of Vzz holds 0.99 electrons, and the two across it 0.93 each on average. These counts move charge from anions to cations, so they compare only between sites with like neighbours, and to about 0.03 electron. In our tests an imbalance of under 0.2 electron followed the gradient poorly.", "At Y, Mn and C, a coarser mesh of k-points may change the gradient by up to a quarter, or by 0.04 × 10²¹ V/m² where it is small.", "Where the asymmetry is near 1, Vzz's sign and axis say little."]}, "run_times": {"this_property": ["r²SCAN single point with electric field gradients, 2 runs (20 atoms, spin-polarised): 37 s (300 k-points) and 59 s (576 k-points) on 16 vCPUs (AMD EPYC).", "r²SCAN single point (20 atoms, 400 k-points, spin-polarised): 53 s on 16 vCPUs (AMD EPYC).", "Together these used 40 vCPU-minutes."]}}